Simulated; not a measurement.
{"formula": "BaB2O4", "space_group": "Pbcn", "property": "dielectric response", "method": {"name": "r²SCAN perturbation theory, at 0 K", "program": "dft", "known_error": "In our tests against measurements, in r²SCAN, electronic permittivities of main-group and closed-shell compounds were typically 4% too high (65 crystals), and static ones under 20 were 4% off (85, mostly measured at room temperature)."}, "notes": ["The indices and the reflectance, at normal incidence, hold well below the gap and above the vibrations, and the polarisability is by Clausius and Mossotti's relation. A single permittivity is a mean over directions, and the single index and the reflectance follow from the mean electronic permittivity. The principal indices are listed lowest first, and the birefringence is their spread.", "Tensors have x along a and y in the plane of a and b, and a Born tensor is that of the atom at its site's listed position, with a row for each direction of the field. An element's sites are numbered in the structure's order.", "The listed frequencies are harmonic, at Γ and transverse, with each degenerate set given once. Stability away from Γ wasn't calculated.", "The remaining notes are on the crystal's structure and ground state.", "The gap in r²SCAN is typically 20 to 30% too narrow, by our tests."], "values": {"static_permittivity": 6.65, "electronic_permittivity": 2.66, "ionic_permittivity": 3.99, "refractive_index": 1.63, "principal_refractive_indices": [1.547, 1.659, 1.686], "birefringence": 0.139, "reflectance_below_the_gap": 0.058, "electronic_polarisability_Å3_per_formula_unit": 8.4, "static_permittivity_tensor": [[6.39, 0, 0], [0, 7.27, 0], [0, 0, 6.3]], "electronic_permittivity_tensor": [[2.84, 0, 0], [0, 2.75, 0], [0, 0, 2.39]], "born_charges_e": [{"site": "Ba", "mean": 2.65, "tensor": [[2.7, 0, -0.1], [0, 2.6, 0], [-0.16, 0, 2.64]]}, {"site": "B", "mean": 2.19, "tensor": [[3.0, 0.18, 0.36], [-0.25, 2.86, 0.1], [0.32, 0.1, 0.71]]}, {"site": "O1", "mean": -1.82, "tensor": [[-2.38, -0.36, -0.22], [-0.24, -1.68, 0], [-0.16, -0.02, -1.41]]}, {"site": "O2", "mean": -1.69, "tensor": [[-1.98, 0.76, 0.13], [0.77, -2.48, 0.08], [0.14, 0.06, -0.63]]}], "infrared_active_frequencies_cm-1": [37, 55, 83, 125, 141, 142, 150, 178, 185, 194, 268, 291, 291, 377, 622, 627, 673, 673, 681, 707, 720, 756, 1076, 1130, 1131, 1164, 1388, 1436, 1462], "permittivity_that_each_adds": [0.01, 0.03, 0.21, 0.19, 0.91, 0.07, 0.06, 0.41, 0.75, 0.45, 0.01, 0.0, 0.14, 0.0, 0.06, 0.0, 0.0, 0.03, 0.07, 0.0, 0.05, 0.01, 0.0, 0.29, 0.0, 0.0, 0.24, 0.0, 0.0], "other_optical_frequencies_cm-1": [36, 53, 59, 79, 81, 93, 96, 120, 130, 138, 142, 144, 147, 151, 175, 179, 180, 192, 192, 214, 215, 271, 289, 294, 369, 372, 381, 623, 624, 672, 672, 673, 673, 681, 707, 708, 710, 720, 754, 1077, 1079, 1079, 1130, 1131, 1160, 1165, 1166, 1387, 1396, 1432, 1464, 1561], "highest_polar_longitudinal_frequency_cm-1": 1560}, "measured": ["Measured on BaB2O4 (R3c): refractive index 1.67 (single crystal).", "Measured on BaB2O4 (β, R3c): refractive index 1.66 (single crystal).", "Measured on BaB2O4 (beta, R3c): size of the birefringence 0.118.", "Measured on BaB2O4 (β, R3c): size of the birefringence 0.12 (single crystal, at 532 nm).", "Measured on BaB2O4 (β, R3c): static permittivity 6.7 (single crystal, in the basal plane, unclamped).", "Measured on BaB2O4 (β, R3c): static permittivity 6.7 (in the basal plane, constant stress).", "Measured on BaB2O4 (β, R3c): static permittivity 8.1 (single crystal, along c, unclamped)."], "structure": {"cell": {"a": 12.502, "b": 4.415, "c": 7.155}, "sites": [["Ba", "4c", 0, 0.24, 0.25], ["B", "8d", 0.1964, 0.3296, 0.6181], ["O", "8d", 0.0962, 0.2404, 0.5898], ["O", "8d", 0.2143, 0.3559, 0.1369]], "relaxed_in": "r²SCAN", "starting_structure": "a guess, made by putting other elements into another crystal's structure, and relaxing or resizing it with learned potentials"}, "ground_state": {"method": "r²SCAN", "program": "dft", "energy_above_hull_meV_per_atom": 18, "magnetic_order": "none"}, "notes_on_the_results": {"notes": ["Of the 3.99 that the ions add to the mean permittivity, 0.91 comes from the vibration at 141 cm⁻¹ (kinetic energy 46% O, 37% Ba and 17% B), 0.75 from that at 185 cm⁻¹ (76% O and 19% Ba) and 0.45 from that at 194 cm⁻¹ (67% O and 23% Ba). The lowest vibration that adds 0.1 or more is at 83 cm⁻¹ (67% O, 19% Ba and 14% B), and adds 0.21. The polar vibrations' mean frequency, weighted by what each adds and taken over inverse squares, is 165 cm⁻¹. That leaves out those under 83 cm⁻¹, which together add only 0.04.", "The lowest optical vibration's kinetic energy is 63% O, 20% B and 17% Ba, and the highest one's 69% B and 31% O.", "The structure's symmetry forbids piezoelectricity.", "The remaining notes are on the crystal's structure and ground state.", "The crystal lies 18 meV per atom above another structure of this formula, one from our own calculations in space group P2_1/c.", "Another structure of this formula, a measured one (COD 2015570) in space group R3c, lies 9 meV per atom below the crystal."]}, "run_times": {"this_property": ["r²SCAN DFPT Γ-point phonons, permittivity and Born charges with their ground state (28 atoms, 30 k-points, further k-points of its own for the field's response): 64 s on 16 vCPUs (Intel Xeon)."]}}